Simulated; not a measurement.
{"material": "amorphous Sc₀.₆Al₀.₄O₁.₅ on 4H-SiC", "family": "amorphous insulators on GaN and silicon carbide", "design": {"channel": "4H-SiC", "host": "Sc", "guest": "Al", "share": 0.4, "nitrogen": 0}, "what": "one cell of amorphous Sc₀.₆Al₀.₄O₁.₅", "formula": "Al18Sc28O69", "method": "Quenched from the melt with the learned potential PET-MAD, which also gave the vibrations, and relaxed with its cell in r²SCAN (our DFT code). The gap with vibrations is from one snapshot, so its difference from the gap at rest is noisy. A gap is at Γ. It passes over one filled level for every 20 anions, and up to as many empty ones that are spread over fewer than ten atoms. Our DFT code is version 0.2.0, and VASP is version 6.6.1, in our patched build r10. PET-MAD gives forces in two ways, as the gradient of its energy and by a quicker direct prediction, which needn't agree with it. This cell was quenched with the gradient, and the glasses in the method's own check against measurements with the direct forces. The optical permittivity is from r²SCAN in VASP.", "check_against_measurements": {"summary": "Barriers for holes were compared with 18 photoemission values from three groups, mostly of simple oxides on GaN. A change of insulator within one group's values was 0.63 eV off, against 1.03 eV for predicting no change, but among the metal oxides alone it was hardly better than predicting no change. Barriers for electrons failed the same check (1.6 eV off, no better than no change), and oxynitrides, the interface's own dipole and the other properties are unchecked.", "properties": {"barrier for holes": {"bar": "missed, with an error in a change of 0.63 eV, where 0.5 was allowed and predicting no change gives 1.03", "least_change_taken_as_resolved": "0.65 eV"}}, "failed": {"barrier for electrons": "an error in a change of 1.63 eV, against a bar of 0.50 and 1.60 for predicting no change"}}, "known_limit": "Against 12 measured cases on GaN and SiC, ten of this method's conduction edges were within about 0.8 eV, as often high as low. MgO's was about 3 eV too low, and that of an oxide of Al and Ti 1.5 eV too high. So a change in the barrier for electrons between insulators was no better than predicting none.", "caveats": ["By our own rule, a cell is partly crystallised if its cations' strongest Bragg peak is over half a perfect crystal's. Glassy ones have 0.15 to 0.4 of it, and some lie between.", "The hybrid's gaps of these glasses can miss those of real films by about 2 eV either way. Silica's is 9.9 eV against a measured 8.9 (Afanas'ev and Stesmans, 2000), and MgO's barriers on GaN are 2.3 eV for holes and 0.1 for electrons, against a measured 1.2 and 2.8 (Supardan and colleagues, 2019)."], "quench_ps": 13.8, "partly_crystallised": false, "density_g_cm3": 3.336, "optical_permittivity_zz": 3.474, "gap_ev": {"r2scan": 4.463, "hse06": 5.708, "dielectric_dependent_pbe0": 6.851, "dielectric_dependent_pbe0_with_vibrations": 6.324}, "cations": {"Al": {"anions_around": 4.444, "median_bond_angstrom": 1.795}, "Sc": {"anions_around": 5.786, "median_bond_angstrom": 2.105}}, "largest_force_left_ev_angstrom": 0.035, "structure_from_learned_potential": {"lattice_angstrom": [[11.24, 0.0, 0.0], [0.0, 11.24, 0.0], [0.0, 0.0, 11.24]], "sites_fractional": [["O", 0.916, 0.9378, 0.4649], ["Sc", 0.7456, 0.8693, 0.0795], ["Sc", 0.9793, 0.2529, 0.4238], ["O", 0.3641, 0.0551, 0.0882], ["O", 0.7521, 0.2518, 0.0915], ["O", 0.7877, 0.1495, 0.8464], ["O", 0.4907, 0.0428, 0.8911], ["Sc", 0.9316, 0.0003, 0.2965], ["O", 0.6297, 0.4117, 0.9106], ["O", 0.4191, 0.3633, 0.2746], ["O", 0.0615, 0.9843, 0.1753], ["O", 0.8063, 0.8712, 0.6489], ["O", 0.2215, 0.7458, 0.0059], ["O", 0.092, 0.1035, 0.3772], ["O", 0.2643, 0.6518, 0.8121], ["Sc", 0.4116, 0.7112, 0.7237], ["Sc", 0.5436, 0.8258, 0.4964], ["O", 0.2074, 0.7044, 0.3771], ["O", 0.0007, 0.1446, 0.983], ["Sc", 0.6417, 0.5963, 0.632], ["Sc", 0.3418, 0.5948, 0.4185], ["Al", 0.1837, 0.7996, 0.8531], ["Sc", 0.437, 0.9667, 0.2144], ["Sc", 0.5006, 0.3672, 0.4288], ["Al", 0.7434, 0.4154, 0.8072], ["O", 0.6414, 0.0341, 0.6836], ["Al", 0.1846, 0.054, 0.2522], ["Al", 0.3837, 0.1444, 0.9539], ["Al", 0.426, 0.506, 0.1948], ["O", 0.5007, 0.5825, 0.3171], ["O", 0.5515, 0.871, 0.1036], ["O", 0.2737, 0.5342, 0.2355], ["O", 0.6401, 0.4607, 0.5075], ["O", 0.8601, 0.6148, 0.344], ["O", 0.2478, 0.1034, 0.6776], ["Al", 0.1023, 0.3583, 0.6688], ["O", 0.6434, 0.9673, 0.4478], ["O", 0.5294, 0.4748, 0.0854], ["O", 0.8266, 0.0231, 0.0702], ["Sc", 0.509, 0.0974, 0.4507], ["O", 0.8685, 0.5197, 0.0759], ["Al", 0.8402, 0.1654, 0.9951], ["O", 0.783, 0.5532, 0.7359], ["O", 0.8466, 0.1909, 0.5834], ["Al", 0.6816, 0.8873, 0.7409], ["O", 0.8596, 0.3679, 0.8978], ["O", 0.4061, 0.671, 0.1275], ["O", 0.9468, 0.6969, 0.552], ["Sc", 0.7079, 0.4275, 0.0782], ["Sc", 0.8894, 0.6741, 0.1682], ["Al", 0.7373, 0.3202, 0.5457], ["Al", 0.2946, 0.9589, 0.6477], ["O", 0.8965, 0.794, 0.0308], ["O", 0.2357, 0.401, 0.7416], ["O", 0.174, 0.9164, 0.5511], ["Sc", 0.9956, 0.948, 0.019], ["O", 0.2325, 0.186, 0.9275], ["Al", 0.5233, 0.8932, 0.944], ["Sc", 0.775, 0.0256, 0.5486], ["O", 0.4739, 0.8204, 0.3238], ["O", 0.0628, 0.6328, 0.1807], ["Sc", 0.9711, 0.5267, 0.4589], ["Sc", 0.6868, 0.556, 0.3444], ["O", 0.6746, 0.8814, 0.8975], ["O", 0.305, 0.8624, 0.7628], ["Sc", 0.2827, 0.8519, 0.4256], ["Al", 0.356, 0.6634, 0.9743], ["O", 0.0569, 0.5301, 0.8704], ["O", 0.0266, 0.2572, 0.7597], ["O", 0.6825, 0.6777, 0.1862], ["O", 0.3283, 0.0921, 0.3441], ["O", 0.3885, 0.7252, 0.5357], ["Sc", 0.2359, 0.1531, 0.5005], ["O", 0.4905, 0.5416, 0.7108], ["Al", 0.2135, 0.51, 0.8517], ["O", 0.2582, 0.9009, 0.2512], ["Sc", 0.381, 0.2128, 0.1982], ["O", 0.0788, 0.3732, 0.0496], ["O", 0.6719, 0.6971, 0.4735], ["Sc", 0.2171, 0.7225, 0.1898], ["O", 0.4093, 0.9627, 0.5372], ["O", 0.8411, 0.8462, 0.2589], ["O", 0.4373, 0.2662, 0.0397], ["Sc", 0.0002, 0.8776, 0.6261], ["O", 0.8524, 0.1563, 0.3271], ["Sc", 0.6093, 0.1662, 0.7951], ["O", 0.8627, 0.3906, 0.4813], ["O", 0.6826, 0.397, 0.2637], ["Al", 0.9654, 0.4511, 0.9707], ["O", 0.1232, 0.2786, 0.5368], ["Sc", 0.8317, 0.7757, 0.4345], ["O", 0.54, 0.1189, 0.2641], ["O", 0.5811, 0.7787, 0.6789], ["O", 0.4142, 0.2338, 0.5319], ["O", 0.3715, 0.4566, 0.5144], ["O", 0.3409, 0.4973, 0.9515], ["Sc", 0.4019, 0.3801, 0.6778], ["Al", 0.5339, 0.7277, 0.2044], ["Sc", 0.1248, 0.1002, 0.8096], ["Al", 0.899, 0.1701, 0.732], ["O", 0.0394, 0.4937, 0.6258], ["Al", 0.1268, 0.2239, 0.0378], ["O", 0.6876, 0.3169, 0.6971], ["O", 0.0458, 0.4058, 0.3454], ["Sc", 0.1162, 0.4653, 0.2022], ["O", 0.1261, 0.9437, 0.9007], ["O", 0.0538, 0.7672, 0.7608], ["O", 0.4601, 0.7555, 0.9017], ["Sc", 0.6992, 0.2189, 0.2634], ["Al", 0.4764, 0.3939, 0.9543], ["O", 0.4585, 0.2794, 0.8189], ["O", 0.6398, 0.2309, 0.452], ["Sc", 0.9639, 0.6184, 0.7234], ["O", 0.1943, 0.1996, 0.1764], ["O", 0.9775, 0.0334, 0.7163]]}, "structure_after_r2scan": {"lattice_angstrom": [[11.144, -0.057, 0.104], [-0.057, 11.197, 0.113], [0.104, 0.113, 11.364]], "sites_fractional": [["O", 0.9177, 0.9392, 0.4655], ["Sc", 0.7438, 0.8641, 0.0767], ["Sc", 0.9782, 0.2532, 0.4264], ["O", 0.3674, 0.0626, 0.0872], ["O", 0.7499, 0.2492, 0.0926], ["O", 0.7873, 0.1493, 0.8472], ["O", 0.493, 0.042, 0.8936], ["Sc", 0.9335, 0.0022, 0.2976], ["O", 0.6253, 0.4155, 0.9089], ["O", 0.4233, 0.3632, 0.2766], ["O", 0.064, 0.9888, 0.1742], ["O", 0.8073, 0.8676, 0.6463], ["O", 0.2179, 0.7465, 0.0065], ["O", 0.091, 0.1047, 0.3749], ["O", 0.26, 0.6514, 0.8142], ["Sc", 0.4097, 0.7091, 0.7243], ["Sc", 0.5448, 0.8236, 0.4955], ["O", 0.207, 0.7051, 0.3783], ["O", 0.9999, 0.1467, 0.9841], ["Sc", 0.6411, 0.5923, 0.6313], ["Sc", 0.3391, 0.5935, 0.4226], ["Al", 0.1803, 0.7985, 0.8523], ["Sc", 0.4377, 0.9696, 0.2103], ["Sc", 0.4979, 0.3638, 0.4314], ["Al", 0.7423, 0.4135, 0.8075], ["O", 0.6435, 0.0293, 0.6831], ["Al", 0.1857, 0.0569, 0.2514], ["Al", 0.3883, 0.1542, 0.9474], ["Al", 0.4272, 0.5077, 0.1996], ["O", 0.4994, 0.5869, 0.3176], ["O", 0.5495, 0.871, 0.1013], ["O", 0.2736, 0.5318, 0.2411], ["O", 0.6382, 0.4582, 0.5073], ["O", 0.8604, 0.6141, 0.346], ["O", 0.249, 0.1028, 0.6783], ["Al", 0.1038, 0.3576, 0.6668], ["O", 0.6451, 0.967, 0.4461], ["O", 0.5308, 0.4835, 0.0876], ["O", 0.8237, 0.021, 0.069], ["Sc", 0.5087, 0.0957, 0.4468], ["O", 0.8689, 0.5214, 0.0778], ["Al", 0.838, 0.1655, 0.9945], ["O", 0.7839, 0.5501, 0.7323], ["O", 0.8449, 0.1902, 0.5847], ["Al", 0.6825, 0.8817, 0.7397], ["O", 0.8523, 0.37, 0.9066], ["O", 0.4033, 0.6744, 0.1293], ["O", 0.9502, 0.6963, 0.5496], ["Sc", 0.7095, 0.4262, 0.0745], ["Sc", 0.8925, 0.6746, 0.1717], ["Al", 0.7355, 0.3201, 0.5469], ["Al", 0.2963, 0.9596, 0.6465], ["O", 0.899, 0.7942, 0.0334], ["O", 0.2353, 0.3998, 0.7436], ["O", 0.1767, 0.926, 0.5473], ["Sc", 0.9965, 0.9501, 0.0218], ["O", 0.2326, 0.1872, 0.9268], ["Al", 0.5237, 0.892, 0.9436], ["Sc", 0.7752, 0.0254, 0.5457], ["O", 0.4732, 0.8237, 0.3245], ["O", 0.0649, 0.6292, 0.1852], ["Sc", 0.9751, 0.5278, 0.4572], ["Sc", 0.6869, 0.5567, 0.3444], ["O", 0.6758, 0.8766, 0.8951], ["O", 0.3037, 0.8601, 0.759], ["Sc", 0.285, 0.8535, 0.4237], ["Al", 0.3529, 0.6656, 0.9773], ["O", 0.0539, 0.529, 0.8664], ["O", 0.023, 0.2585, 0.7593], ["O", 0.6837, 0.6868, 0.1885], ["O", 0.327, 0.0901, 0.3419], ["O", 0.3868, 0.7233, 0.5365], ["Sc", 0.2311, 0.1465, 0.4995], ["O", 0.487, 0.5374, 0.7123], ["Al", 0.2117, 0.5075, 0.8524], ["O", 0.2583, 0.9016, 0.2499], ["Sc", 0.3833, 0.2158, 0.1958], ["O", 0.0789, 0.3751, 0.0473], ["O", 0.6719, 0.6952, 0.474], ["Sc", 0.2177, 0.7231, 0.1919], ["O", 0.4119, 0.9608, 0.5364], ["O", 0.8511, 0.8444, 0.2626], ["O", 0.4366, 0.2741, 0.0381], ["Sc", 0.0011, 0.8803, 0.6252], ["O", 0.8519, 0.1568, 0.3306], ["Sc", 0.6093, 0.1596, 0.7927], ["O", 0.8634, 0.3915, 0.4834], ["O", 0.6855, 0.4006, 0.2607], ["Al", 0.9635, 0.4526, 0.9717], ["O", 0.122, 0.2746, 0.5387], ["Sc", 0.835, 0.7751, 0.4354], ["O", 0.5409, 0.1207, 0.2632], ["O", 0.5811, 0.7746, 0.6775], ["O", 0.4121, 0.2284, 0.5293], ["O", 0.3706, 0.4536, 0.5181], ["O", 0.3381, 0.4995, 0.9539], ["Sc", 0.4027, 0.374, 0.6806], ["Al", 0.5315, 0.7296, 0.2072], ["Sc", 0.1257, 0.1024, 0.81], ["Al", 0.8983, 0.1671, 0.7304], ["O", 0.0449, 0.4938, 0.621], ["Al", 0.1277, 0.2252, 0.037], ["O", 0.6859, 0.3174, 0.6982], ["O", 0.0472, 0.4046, 0.3461], ["Sc", 0.1184, 0.4604, 0.2012], ["O", 0.1235, 0.9429, 0.8978], ["O", 0.0531, 0.7675, 0.7574], ["O", 0.4585, 0.7558, 0.901], ["Sc", 0.7008, 0.2213, 0.2651], ["Al", 0.4755, 0.4065, 0.9613], ["O", 0.4546, 0.2653, 0.8184], ["O", 0.6407, 0.2301, 0.4532], ["Sc", 0.9658, 0.6169, 0.7181], ["O", 0.1953, 0.2048, 0.1749], ["O", 0.9791, 0.0333, 0.7156]]}, "run_times": ["r²SCAN and HSE06 on the channel's crystal in our DFT code (8 atoms): 8 s on 16 vCPUs (Intel Xeon).", "melt and quench of the insulator on the channel with PET-MAD, 10 runs (285 atoms): 1,227 to 1,672 s each on 16 vCPUs (AMD EPYC).", "r²SCAN relaxation of the stack in our DFT code, 10 runs (381 atoms): 193 to 464 s each on 16 vCPUs (AMD EPYC, Intel Xeon).", "melt, quench and vibrations of the glass with PET-MAD, on its energy's gradient, 6 runs (115 atoms): 2,485 to 3,586 s each on 4 vCPUs (AMD EPYC, Intel Xeon).", "r²SCAN relaxation of the glass in our DFT code, 6 runs (115 atoms): 96 to 172 s each on 16 vCPUs (AMD EPYC, Intel Xeon).", "levels of the glass in our DFT code, once with HSE06 and twice with dielectric-dependent PBE0, 6 runs (115 atoms): 283 to 730 s each on 16 vCPUs (AMD EPYC, Intel Xeon)."]}